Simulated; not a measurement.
{"formula": "BaYCuTe3", "space_group": "Cmcm", "property": "electric field gradients and quadrupole couplings", "method": {"name": "r²SCAN+rVV10", "program": "dft", "known_error": "In our tests on 74 crystals, 83 quadrupole couplings of various elements lay typically 10% from the measured ones, and within 25% four times in five, though small ones can be far off."}, "notes": ["The gradients are for atoms at rest. Vzz is the tensor's principal value of largest size. A coupling is the size of eQVzz/h, for the isotope's tabulated quadrupole moment Q (Stone, IAEA, INDC(NDS)-0833, 2021). A site's number counts its element's sites in the structure's order.", "Spin–orbit coupling is left out, which can move the gradients at and beside Te. In our tests it moved some heavy elements' by next to nothing, and Bi's in Bi₂Se₃ by over half.", "The remaining notes are on the crystal's structure and ground state.", "r²SCAN+rVV10 puts Cu's and Ag's filled d levels too high, so such a compound's gap is typically 0.6 to 1.1 eV too narrow, and can close.", "With spin–orbit coupling a gap in r²SCAN+rVV10 is usually too narrow, so it needn't be nearer the real one than the gap without."], "caution": "Some of these results are doubtful; see the notes after them.", "structure": {"cell": {"a": 4.409, "b": 14.791, "c": 11.357}, "sites": [["Ba", "4c", 0, 0.2506, 0.25], ["Y", "4a", 0, 0, 0], ["Cu", "4c", 0, 0.5335, 0.25], ["Te", "4c", 0, 0.9307, 0.25], ["Te", "8f", 0, 0.3625, 0.5612]], "relaxed_in": "r²SCAN+rVV10", "starting_structure": "a measured one from the Crystallography Open Database"}, "values": {"sites": {"Ba": {"Vzz_1e21_V_per_m2": -2.25, "asymmetry": 0.73, "isotope": "137Ba", "quadrupole_coupling_size_MHz": 12.9, "highest_NQR_line_MHz": 6.99}, "Y": {"Vzz_1e21_V_per_m2": -0.87, "asymmetry": 0.44}, "Cu": {"Vzz_1e21_V_per_m2": -0.6, "asymmetry": 0.89, "Vzz_axis": "along c", "isotope": "63Cu", "quadrupole_coupling_size_MHz": 3.21, "highest_NQR_line_MHz": 1.81}, "Te1": {"Vzz_1e21_V_per_m2": -10.8, "asymmetry": 0.93}, "Te2": {"Vzz_1e21_V_per_m2": 11.8, "asymmetry": 0.08}}}, "ground_state": {"method": "r²SCAN+rVV10", "program": "dft", "energy_above_hull_meV_per_atom": 0, "magnetic_order": "none"}, "notes_on_the_results": {"notes": ["By Löwdin's projections, Cu's d orbitals hold 9.83 electrons, and dxy + dx²−y² − (dxz + dyz)/2 − dz² is +0.01, with z along the axis of Vzz. These counts move charge from anions to cations, so they compare only between sites with like neighbours, and to about 0.03 electron. A positive imbalance makes Vzz more positive, but uneven p orbitals, which aren't counted, often outweigh it.", "Where the asymmetry is near 1, Vzz's sign and axis say little."]}, "run_times": {"this_property": ["r²SCAN+rVV10 single point with electric field gradients (12 atoms, 120 k-points): 22 s on 4 vCPUs (AMD EPYC).", "r²SCAN+rVV10 single point (12 atoms, 120 k-points): 30 s on 4 vCPUs (AMD EPYC).", "Together these used 3.5 vCPU-minutes."]}}